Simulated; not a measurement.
{"material": "amorphous AlBO₃ on InAs", "family": "amorphous insulators on silicon, germanium and other cubic channels", "design": {"channel": "InAs", "host": "B", "guest": "Al", "share": 0.5, "nitrogen": 0}, "what": "one cell of amorphous AlBO₃", "formula": "Al26B26O78", "method": "Quenched from the melt with the learned potential PET-MAD, which also gave the vibrations, and relaxed with its cell in r²SCAN (our DFT code). The gap with vibrations is from one snapshot, so its difference from the gap at rest is noisy. A gap is at Γ. It passes over one filled level for every 20 anions, and up to as many empty ones that are spread over fewer than ten atoms. The optical permittivity is from r²SCAN in VASP.", "check_against_measurements": {"summary": "This method failed its check, against internal photoemission from one group on 12 channels and photoemission from seven groups on silicon. Between channels, a change in the insulator's conduction edge over the channel's valence edge was 0.68 eV off (root mean square), where 0.5 was allowed and predicting no change gives 0.70. A change of insulator was 0.69 eV off for electrons, against 0.64, and 0.87 for holes, against 0.92. Without silica, both were about twice as far off as predicting no change. Against internal photoemission, the conduction edges of insulators other than silica lay 0.5 eV too low on silicon, on average, and 0.5 eV too high on germanium. Barriers for holes were 0.7 eV too high on average, and Al₂O₃'s and HfO₂'s on silicon 0.9 to 2.3 eV too high. Nine of the alloy channels weren't compared, SiGe among them. The channel's gap, which the barrier for electrons subtracts, is unchecked, as are the density, the permittivity and the bonds.", "properties": {}}, "caveats": ["By our own rule, a cell is partly crystallised if its cations' strongest Bragg peak is over half a perfect crystal's. Glassy ones have 0.15 to 0.4 of it, and some lie between.", "The hybrid's gaps of these glasses can miss those of real films by about 2 eV either way. Silica's is 9.9 eV against a measured 8.9 (Afanas'ev and Stesmans, 2000)."], "quench_ps": 14.1, "partly_crystallised": false, "density_g_cm3": 2.282, "optical_permittivity_zz": 2.299, "gap_ev": {"r2scan": 5.107, "hse06": 6.227, "dielectric_dependent_pbe0": 8.835, "dielectric_dependent_pbe0_with_vibrations": 8.481}, "cations": {"Al": {"anions_around": 4.308, "median_bond_angstrom": 1.791}, "B": {"anions_around": 3.115, "median_bond_angstrom": 1.371}}, "largest_force_left_ev_angstrom": 0.02, "structure_from_learned_potential": {"lattice_angstrom": [[11.772, 0.0, 0.0], [0.0, 11.772, 0.0], [0.0, 0.0, 11.772]], "sites_fractional": [["O", 0.3949, 0.8107, 0.8047], ["Al", 0.6581, 0.7043, 0.9503], ["Al", 0.239, 0.2449, 0.613], ["O", 0.7223, 0.2941, 0.693], ["O", 0.7034, 0.8462, 0.6436], ["O", 0.7508, 0.9491, 0.4489], ["O", 0.8241, 0.3407, 0.4756], ["O", 0.2884, 0.7516, 0.3823], ["Al", 0.5829, 0.2801, 0.9953], ["O", 0.0002, 0.0278, 0.3475], ["Al", 0.9755, 0.7867, 0.6574], ["O", 0.7125, 0.3606, 0.0214], ["O", 0.8659, 0.696, 0.5925], ["B", 0.3093, 0.0393, 0.715], ["O", 0.5881, 0.9901, 0.5647], ["O", 0.0859, 0.3784, 0.4446], ["O", 0.2348, 0.1059, 0.3097], ["O", 0.4481, 0.4383, 0.2639], ["Al", 0.0558, 0.1523, 0.9906], ["O", 0.9553, 0.2384, 0.3043], ["O", 0.2281, 0.5966, 0.5424], ["O", 0.1454, 0.3556, 0.2495], ["B", 0.8312, 0.5856, 0.5925], ["O", 0.2312, 0.6318, 0.8187], ["O", 0.6809, 0.73, 0.4378], ["Al", 0.6844, 0.4451, 0.8968], ["O", 0.8971, 0.5637, 0.031], ["O", 0.8002, 0.1766, 0.942], ["Al", 0.4868, 0.6862, 0.1561], ["B", 0.7217, 0.001, 0.1305], ["Al", 0.9137, 0.1022, 0.2447], ["B", 0.9662, 0.4991, 0.0952], ["O", 0.6354, 0.5773, 0.8897], ["O", 0.4132, 0.9444, 0.0026], ["B", 0.4605, 0.448, 0.137], ["O", 0.0492, 0.5482, 0.1636], ["Al", 0.2194, 0.8027, 0.5137], ["B", 0.0519, 0.1591, 0.6233], ["O", 0.5479, 0.142, 0.9964], ["Al", 0.0426, 0.2804, 0.1746], ["O", 0.6274, 0.8263, 0.8605], ["O", 0.6116, 0.9736, 0.1545], ["B", 0.1572, 0.5512, 0.7884], ["Al", 0.7963, 0.2312, 0.5845], ["B", 0.7642, 0.4402, 0.4557], ["O", 0.3265, 0.1472, 0.6798], ["O", 0.9252, 0.8925, 0.5663], ["B", 0.6196, 0.267, 0.7428], ["O", 0.424, 0.5293, 0.4358], ["Al", 0.4763, 0.1039, 0.6052], ["O", 0.0004, 0.271, 0.914], ["O", 0.143, 0.1542, 0.525], ["O", 0.4044, 0.9776, 0.6855], ["B", 0.3654, 0.8285, 0.3191], ["O", 0.9433, 0.3838, 0.6988], ["Al", 0.8555, 0.3102, 0.971], ["B", 0.8701, 0.7492, 0.2745], ["Al", 0.3125, 0.4776, 0.5253], ["B", 0.8904, 0.677, 0.0003], ["B", 0.3548, 0.4894, 0.3299], ["O", 0.1297, 0.6954, 0.2791], ["B", 0.4021, 0.8478, 0.6858], ["O", 0.139, 0.9178, 0.4583], ["O", 0.0425, 0.0595, 0.6891], ["O", 0.5485, 0.1908, 0.6986], ["O", 0.7924, 0.7317, 0.9989], ["O", 0.8285, 0.4213, 0.8574], ["O", 0.0724, 0.047, 0.8912], ["O", 0.7692, 0.0199, 0.8202], ["Al", 0.7903, 0.815, 0.5088], ["B", 0.1066, 0.0367, 0.7838], ["O", 0.7131, 0.1381, 0.5106], ["O", 0.7606, 0.7218, 0.2497], ["O", 0.1117, 0.247, 0.6934], ["O", 0.3817, 0.927, 0.3706], ["Al", 0.3855, 0.0742, 0.3448], ["O", 0.6633, 0.4402, 0.4038], ["O", 0.2343, 0.9895, 0.0877], ["O", 0.5949, 0.3297, 0.8437], ["O", 0.4864, 0.3559, 0.0798], ["O", 0.5804, 0.6443, 0.281], ["O", 0.2445, 0.8343, 0.9594], ["O", 0.4514, 0.5551, 0.1021], ["O", 0.4236, 0.136, 0.4702], ["O", 0.4021, 0.7883, 0.2203], ["B", 0.5944, 0.8796, 0.6122], ["O", 0.9002, 0.7963, 0.3759], ["B", 0.6916, 0.0275, 0.5024], ["O", 0.9883, 0.7269, 0.9527], ["Al", 0.258, 0.1157, 0.158], ["Al", 0.7483, 0.8797, 0.7889], ["O", 0.7598, 0.9937, 0.0191], ["O", 0.1638, 0.2081, 0.0869], ["Al", 0.1374, 0.0606, 0.4082], ["O", 0.309, 0.3693, 0.6154], ["O", 0.8857, 0.8074, 0.791], ["O", 0.2954, 0.5774, 0.2731], ["O", 0.538, 0.7485, 0.032], ["O", 0.7928, 0.03, 0.2173], ["B", 0.0452, 0.653, 0.2101], ["Al", 0.5006, 0.0442, 0.0901], ["Al", 0.0512, 0.3423, 0.7927], ["O", 0.9521, 0.3825, 0.0954], ["B", 0.2373, 0.6676, 0.3087], ["O", 0.2187, 0.9934, 0.7673], ["Al", 0.9857, 0.9052, 0.4331], ["Al", 0.2392, 0.7796, 0.8197], ["Al", 0.4873, 0.8396, 0.92], ["O", 0.9697, 0.1518, 0.1146], ["O", 0.0914, 0.7314, 0.5649], ["O", 0.2933, 0.8112, 0.6406], ["B", 0.1345, 0.6266, 0.6011], ["Al", 0.9655, 0.2934, 0.4426], ["O", 0.8058, 0.5316, 0.6917], ["O", 0.1394, 0.4504, 0.8378], ["B", 0.1615, 0.3824, 0.3567], ["O", 0.0856, 0.5759, 0.6907], ["B", 0.8581, 0.4414, 0.745], ["O", 0.4079, 0.1041, 0.1954], ["B", 0.6759, 0.7058, 0.3286], ["O", 0.077, 0.8035, 0.7831], ["Al", 0.5496, 0.5144, 0.3558], ["B", 0.9841, 0.784, 0.8543], ["O", 0.951, 0.72, 0.196], ["O", 0.948, 0.1959, 0.5632], ["B", 0.2908, 0.9208, 0.0163], ["B", 0.7753, 0.0659, 0.9275], ["O", 0.5035, 0.8141, 0.6295], ["O", 0.8166, 0.5389, 0.4871], ["O", 0.2734, 0.4157, 0.3884]]}, "structure_after_r2scan": {"lattice_angstrom": [[11.569, -0.039, -0.271], [-0.039, 12.38, -0.067], [-0.271, -0.067, 11.337]], "sites_fractional": [["O", 0.4048, 0.8115, 0.8096], ["Al", 0.6601, 0.6989, 0.9579], ["Al", 0.2514, 0.2434, 0.6172], ["O", 0.7139, 0.3046, 0.6749], ["O", 0.7037, 0.8371, 0.6449], ["O", 0.7732, 0.9485, 0.4593], ["O", 0.8245, 0.341, 0.4662], ["O", 0.2826, 0.7598, 0.3902], ["Al", 0.571, 0.2889, 0.9895], ["O", 0.9821, 0.04, 0.35], ["Al", 0.9845, 0.7683, 0.6604], ["O", 0.7124, 0.3509, 0.0208], ["O", 0.8672, 0.6866, 0.5901], ["B", 0.3136, 0.0436, 0.7245], ["O", 0.6012, 0.9865, 0.5661], ["O", 0.0873, 0.3868, 0.4408], ["O", 0.2284, 0.0916, 0.3101], ["O", 0.4387, 0.4499, 0.2528], ["Al", 0.0442, 0.1518, 0.982], ["O", 0.9585, 0.2437, 0.3006], ["O", 0.2376, 0.586, 0.5539], ["O", 0.1521, 0.3489, 0.2434], ["B", 0.8337, 0.5806, 0.5891], ["O", 0.243, 0.6272, 0.825], ["O", 0.6758, 0.7344, 0.4367], ["Al", 0.6841, 0.4445, 0.9005], ["O", 0.8997, 0.5568, 0.0268], ["O", 0.7955, 0.1779, 0.9061], ["Al", 0.4695, 0.684, 0.1539], ["B", 0.7214, 0.0167, 0.1155], ["Al", 0.9025, 0.1189, 0.241], ["B", 0.9627, 0.4914, 0.0987], ["O", 0.6384, 0.572, 0.9051], ["O", 0.413, 0.9484, 0.9988], ["B", 0.4459, 0.4627, 0.1212], ["O", 0.0386, 0.5353, 0.1856], ["Al", 0.205, 0.8193, 0.5143], ["B", 0.0579, 0.1695, 0.6218], ["O", 0.5311, 0.159, 0.9987], ["Al", 0.0417, 0.2795, 0.1686], ["O", 0.6382, 0.8223, 0.8711], ["O", 0.6126, 0.974, 0.1167], ["B", 0.1623, 0.5527, 0.793], ["Al", 0.7967, 0.2369, 0.5768], ["B", 0.7663, 0.4368, 0.446], ["O", 0.3351, 0.1452, 0.6883], ["O", 0.9289, 0.8756, 0.5804], ["B", 0.6217, 0.2696, 0.7374], ["O", 0.4327, 0.526, 0.442], ["Al", 0.4843, 0.0953, 0.6144], ["O", 0.0011, 0.2708, 0.9066], ["O", 0.1467, 0.1615, 0.5223], ["O", 0.4079, 0.9802, 0.6971], ["B", 0.3621, 0.8288, 0.3244], ["O", 0.9455, 0.3887, 0.6951], ["Al", 0.8524, 0.3019, 0.963], ["B", 0.8641, 0.7464, 0.2736], ["Al", 0.3219, 0.474, 0.5328], ["B", 0.8981, 0.6676, 0.0066], ["B", 0.3531, 0.4998, 0.3291], ["O", 0.1183, 0.6771, 0.3091], ["B", 0.4014, 0.855, 0.6907], ["O", 0.1198, 0.927, 0.4636], ["O", 0.0438, 0.0722, 0.6817], ["O", 0.5638, 0.1787, 0.7088], ["O", 0.8011, 0.7238, 0.0049], ["O", 0.825, 0.4146, 0.8542], ["O", 0.0605, 0.0448, 0.8891], ["O", 0.7745, 0.0079, 0.8054], ["Al", 0.7917, 0.8058, 0.5155], ["B", 0.1049, 0.0424, 0.7824], ["O", 0.7254, 0.1294, 0.5105], ["O", 0.7518, 0.718, 0.2443], ["O", 0.1226, 0.252, 0.6976], ["O", 0.3781, 0.925, 0.3756], ["Al", 0.382, 0.0639, 0.3488], ["O", 0.6635, 0.4365, 0.3887], ["O", 0.2308, 0.9842, 0.0812], ["O", 0.5903, 0.3364, 0.8339], ["O", 0.4803, 0.3778, 0.0612], ["O", 0.5729, 0.6393, 0.2776], ["O", 0.2537, 0.8242, 0.9674], ["O", 0.4261, 0.5637, 0.0873], ["O", 0.4284, 0.1271, 0.4755], ["O", 0.3999, 0.7886, 0.2246], ["B", 0.5967, 0.8794, 0.6106], ["O", 0.8948, 0.8049, 0.3716], ["B", 0.7067, 0.0237, 0.5096], ["O", 0.9999, 0.7136, 0.9641], ["Al", 0.2513, 0.1044, 0.1563], ["Al", 0.7587, 0.8699, 0.7954], ["O", 0.7801, 0.0121, 0.0124], ["O", 0.1573, 0.1959, 0.0865], ["Al", 0.1274, 0.0603, 0.4109], ["O", 0.3253, 0.3603, 0.6109], ["O", 0.8925, 0.7955, 0.7991], ["O", 0.3011, 0.5933, 0.2804], ["O", 0.5386, 0.7451, 0.038], ["O", 0.7711, 0.0596, 0.2171], ["B", 0.0353, 0.6371, 0.2305], ["Al", 0.4947, 0.0536, 0.0827], ["Al", 0.0582, 0.3469, 0.7922], ["O", 0.9505, 0.3807, 0.09], ["B", 0.2339, 0.6688, 0.3262], ["O", 0.2194, 0.0053, 0.7755], ["Al", 0.9491, 0.9275, 0.4404], ["Al", 0.2502, 0.7681, 0.8244], ["Al", 0.4995, 0.8451, 0.9326], ["O", 0.9518, 0.1641, 0.1029], ["O", 0.0992, 0.7239, 0.5609], ["O", 0.2869, 0.822, 0.6468], ["B", 0.1431, 0.6248, 0.6015], ["Al", 0.9702, 0.3011, 0.4419], ["O", 0.8083, 0.5312, 0.6917], ["O", 0.1447, 0.4548, 0.8396], ["B", 0.1627, 0.3874, 0.352], ["O", 0.0855, 0.5825, 0.6928], ["B", 0.8584, 0.4412, 0.7426], ["O", 0.4054, 0.0976, 0.1978], ["B", 0.6686, 0.7034, 0.3246], ["O", 0.0867, 0.7907, 0.7919], ["Al", 0.5491, 0.5138, 0.3506], ["B", 0.9944, 0.7716, 0.8645], ["O", 0.9445, 0.7031, 0.2015], ["O", 0.9516, 0.2083, 0.5618], ["B", 0.2926, 0.9172, 0.0155], ["B", 0.7816, 0.0693, 0.9069], ["O", 0.4981, 0.8262, 0.6233], ["O", 0.8204, 0.5318, 0.4806], ["O", 0.2719, 0.4306, 0.3853]]}, "run_times": ["r²SCAN and HSE06 on the channel's crystal in our DFT code (8 atoms): 52 s on 16 vCPUs (AMD EPYC).", "melt, quench and vibrations of the glass with PET-MAD, 6 runs (130 atoms): 977 to 2,703 s each on 4 vCPUs (AMD EPYC, Intel Xeon).", "r²SCAN relaxation of the glass in our DFT code, 6 runs (130 atoms): 220 to 573 s each on 16 vCPUs (AMD EPYC, Intel Xeon).", "levels of the glass in our DFT code, once with HSE06 and twice with dielectric-dependent PBE0, 6 runs (130 atoms): 246 to 554 s each on 16 vCPUs (AMD EPYC, Intel Xeon).", "melt and quench of the insulator on the channel with PET-MAD, 10 runs (290 atoms): 828 to 1,614 s each on 16 vCPUs (AMD EPYC, Intel Xeon).", "r²SCAN relaxation of the stack in our DFT code, 10 runs (290 atoms): 211 to 567 s each on 16 vCPUs (AMD EPYC, Intel Xeon)."]}